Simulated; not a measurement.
{"formula": "Hg2P3Cl", "space_group": "C2/c", "property": "Seebeck coefficient against doping and temperature", "of": {"carriers": "electrons"}, "method": {"name": "Boltzmann equation at a constant relaxation time, on HSE06's bands with spin–orbit coupling, as our own script fitted them to its levels and r²SCAN's", "program": "The DFT code and BoltzTraP2 26.3.1", "known_error": "In our only tests with gaps over 1 eV in r²SCAN, on three oxides and TiCoSb, whose gaps reach 2.2 eV, it fell short of all 14 measured coefficients, typically by a third."}, "notes": ["BoltzTraP2 interpolated the bands from 389 k-points that symmetry leaves distinct, and misses further points near the edges by about 1 meV.", "Each mass is that of one parabolic band with as many electrons and the same conductivity or Seebeck coefficient.", "The values without an axis are for grains of all orientations side by side. In so low a symmetry the axes are the conductivity's principal ones, which are found anew at each doping and temperature.", "While one sign of carrier conducts, the coefficient depends on how the relaxation time changes with energy, and not on its length. The second set of values has scattering in proportion to the density of states, which in doped crystals missed measurements by more, nearly always falling short, and sometimes had the wrong sign.", "Doping only moves the Fermi level in the static crystal's bands, which is crude at 10²¹ per cm³. Phonon drag and polarons are left out, and whether the crystal can be so doped or so heated isn't calculated.", "The remaining notes are on the crystal's structure and ground state.", "The gap in r²SCAN is typically 20 to 30% too narrow, by our tests."], "caution": "Some of these results are doubtful; see the notes after them.", "structure": {"cell": {"a": 7.902, "b": 8.888, "c": 7.697, "beta": 97.99}, "sites": [["Hg", "8f", 0.2238, 0.1352, 0.1673], ["P", "4e", 0, 0.306, 0.25], ["P", "8f", 0.117, 0.4426, 0.4736], ["Cl", "4e", 0, 0.8722, 0.25]], "relaxed_in": "r²SCAN", "starting_structure": "a calculated one from the Materials Project"}, "values": {"net_doping_per_cm3": [1e+18, 1e+19, 1e+20, 1e+21], "seebeck_coefficient_microvolt_per_K": {"300 K": [-413, -222, -77, -31], "600 K": [-510, -314, -141, -62], "900 K": [-574, -378, -196, -90]}, "seebeck_coefficient_with_scattering_by_density_of_states_microvolt_per_K": {"300 K": [-358, -171, -41, 23], "600 K": [-448, -253, -83, 25], "900 K": [-501, -304, -120, 13]}, "seebeck_coefficient_by_axis_microvolt_per_K": {"best conducting": {"300 K": [-414, -223, -77, -30], "600 K": [-508, -312, -137, -60], "900 K": [-569, -372, -191, -86]}, "second": {"300 K": [-414, -223, -80, -42], "600 K": [-514, -319, -147, -76], "900 K": [-580, -383, -198, -103]}, "third": {"300 K": [-411, -220, -75, -20], "600 K": [-507, -312, -141, -48], "900 K": [-577, -381, -201, -81]}}, "conductivity_over_relaxation_time_1e18_per_ohm_m_s": {"300 K": [0.079, 0.78, 6.9, 39], "600 K": [0.071, 0.7, 6.4, 37], "900 K": [0.062, 0.61, 5.7, 35]}, "conductivity_over_relaxation_time_by_axis_1e18_per_ohm_m_s": {"best conducting": {"300 K": [0.097, 0.95, 8.5, 50], "600 K": [0.086, 0.86, 7.7, 47], "900 K": [0.074, 0.73, 6.7, 43]}, "second": {"300 K": [0.074, 0.73, 6.5, 35], "600 K": [0.067, 0.67, 6.2, 34], "900 K": [0.06, 0.6, 5.6, 32]}, "third": {"300 K": [0.067, 0.66, 5.6, 30], "600 K": [0.059, 0.58, 5.2, 31], "900 K": [0.051, 0.51, 4.7, 30]}}, "undoped_seebeck_coefficient_microvolt_per_K": {"900 K": -295}, "undoped_seebeck_coefficient_with_scattering_by_density_of_states_microvolt_per_K": {"900 K": -672}, "undoped_seebeck_coefficient_by_axis_microvolt_per_K": {"best conducting": {"900 K": -229}, "second": {"900 K": -415}, "third": {"900 K": -248}}, "undoped_conductivity_over_relaxation_time_1e18_per_ohm_m_s": {"900 K": 0.00014}, "undoped_conductivity_over_relaxation_time_by_axis_1e18_per_ohm_m_s": {"best conducting": {"900 K": 0.00017}, "second": {"900 K": 0.00014}, "third": {"900 K": 0.00012}}, "undoped_carriers_of_each_sign_per_cm3": {"900 K": 1500000000000000.0}, "fermi_level_above_the_conduction_band_bottom_eV": {"300 K": [-0.06, 0.01, 0.13, 0.43], "600 K": [-0.18, -0.05, 0.11, 0.41], "900 K": [-0.32, -0.14, 0.06, 0.38]}, "conductivity_mass_in_electron_masses": {"300 K": [0.36, 0.36, 0.41, 0.73], "600 K": [0.4, 0.4, 0.44, 0.75], "900 K": [0.46, 0.46, 0.5, 0.8]}, "seebeck_mass_in_electron_masses": {"300 K": [0.53, 0.54, 0.58, 1.0], "600 K": [0.57, 0.57, 0.6, 1.1], "900 K": [0.63, 0.63, 0.67, 1.1]}, "highest_power_factor_over_relaxation_time_1e10_W_per_m_K2_s": {"300 K": 4.6, "600 K": 14, "900 K": 28}, "doping_at_that_power_factor_per_cm3": {"300 K": 3e+19, "600 K": 1e+21, "900 K": 1e+21}, "seebeck_coefficient_at_that_power_factor_microvolt_per_K": {"300 K": -136, "600 K": -62, "900 K": -90}, "with_a_coefficient_of_at_least_100_microvolt_per_K": {"highest_power_factor_over_relaxation_time_1e10_W_per_m_K2_s": {"600 K": 13, "900 K": 27}, "doping_at_that_power_factor_per_cm3": {"600 K": 1e+20, "900 K": 7e+20}, "seebeck_coefficient_at_that_power_factor_microvolt_per_K": {"600 K": -134, "900 K": -101}}, "gap_of_these_bands_eV": 1.73}, "ground_state": {"method": "r²SCAN", "program": "dft", "energy_above_hull_meV_per_atom": 0, "magnetic_order": "none"}, "notes_on_the_results": {"notes": ["The bands are r²SCAN's, corrected by a fit to HSE06's own levels at 38 k-points. Near the edges the fit misses a point that is left out of it by about 6 meV, on average.", "The bands have a gap of 1.73 eV, against a gap of 1.37 eV in r²SCAN with spin–orbit coupling.", "Within 0.3 eV of their bottom, the conduction bands have minima at a point near k = (0, 0.6, 0) (2 valleys). Here k is in the reciprocal axes of the conventional cell. Valleys with a barrier of under 15 meV between them count as one.", "The undoped values hang on the gap, and the coefficient above all on the assumption that electrons and holes have the same relaxation time. At 900 K they hold only for a perfect crystal, since a real one's defects can outnumber so few carriers. At 900 K the coefficient can be tens of μV/K off, since the sums count no state over 18 kT from the Fermi level. At 300 and 600 K the gap is too wide for the sums to give them.", "The highest power factor is sought among the dopings of 10¹⁷ to 10²¹ per cm³ that give the coefficient the carriers' own sign, and leave the Fermi level within 0.5 eV of the gap. At 600 and 900 K it is still rising at one of those limits. At 600 and 900 K its coefficient is under 100 μV/K in size, so the carriers' own conduction of heat would leave a poor thermoelectric."]}, "run_times": {"this_property": ["r²SCAN+SOC single point with band energies, 7 runs (12 atoms, 36 k-points): from 10 s (bands at 8 k-points) to 40 s (bands at 114 k-points) on 16 vCPUs (AMD EPYC), summing to 2.5 min.", "Gaussian-process model of a hybrid's correction to the bands, 3 runs: 1 to 2 s each on 4 vCPUs (AMD EPYC), summing to 5 s.", "HSE06+SOC single point with band energies, 2 runs (12 atoms, 18 k-points, light settings): 98 s (bands at 12 k-points) and 2.1 min (bands at 18 k-points) on 16 vCPUs (AMD EPYC).", "BoltzTraP2, band interpolation and Boltzmann transport (12 atoms, 6 bands, 389 irreducible k-points): 6 s on 4 vCPUs (AMD EPYC).", "BoltzTraP2, band interpolation and search for valleys (12 atoms, 6 bands, 389 irreducible k-points): 4 s on 4 vCPUs (AMD EPYC).", "Together these used 1.7 vCPU-hours."]}}